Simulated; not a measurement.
{"material": "amorphous Hf₅₈Al₃₇Y₅ oxide", "family": "amorphous high-κ oxides", "design": {"base": "Hf", "second": "Al", "second_percent": 37, "third": "Y", "third_percent": 5, "fourth": null, "fourth_percent": 0, "nitrogen": 0}, "nominal_atomic_percent": {"Al": 13.26, "Hf": 20.79, "O": 64.16, "Y": 1.79}, "method": "The learned potential PET-MAD-S 1.6 cooled 6 melts of about 101 atoms (starting temperature 4000 to 4400 K) at 88 to 97 K/ps, with its pressure corrected to DFT's, to 45% of their starting temperature, and then to 300 K in a few ps. r²SCAN+rVV10 then relaxed each glass's atoms and volume at 0 K. Springs kept the hot anions from pairing. So fast a quench leaves more disorder than a real glass has, and the composition may really crystallise or unmix. VASP then calculated the cells in r²SCAN+rVV10 at one k-point, without spin. A cell counts as relaxed if no force is over 0.15 eV/Å. A learned potential proposes how the ions follow a strain or a field, and directions in which it slides are pinned. That can leave one cell's modulus a fifth too high. The moduli are Voigt's averages, an upper bound. Neighbours are counted within 1.32 times the cation's usual distance to its three nearest anions, and their means are over the cations. The mean bond length averages each kind of bond's median. The formation energy is from the elements' crystals and molecules, whose runs had their own cutoff and k-meshes, with no correction. The electrons' responses are plain r²SCAN's. The spectrum is of independent electrons on a finer mesh, with the empty bands raised by HSE06's shift. Tauc's line is fitted where α is 30,000 to 200,000 per cm, and no gap is given where it ends well below the cells' lowest transitions. The index is at 633 nm, from ε∞ in a finite field, with that spectrum's dispersion.", "check_against_measurements": {"summary": "Against measurements on dense films and bulk glasses of oxides and oxynitrides, this method's mean error, and its root-mean-square error in a change, were: density 1% low and 5% (45 cases); Young's modulus 18% low and 21% (29 cases); index 1% high and 3% (34 cases); dielectric constant κ 3% low and 37% (76 cases); Tauc gap 13% low and 23% (31 cases, and 1 with no value). Over amorphous materials of all sorts, they were 1% high and 2% for 50 bond lengths, and 1% high and 13% for 53 coordination numbers. No formation energy or thermal conductivity was compared.", "properties": {"density": {"bar": "met", "least_change_taken_as_resolved": "12%"}, "Young's modulus": {"bar": "missed, with an error in a change of 21% (23% among films), against a bar of 11% and 64% for predicting no change", "least_change_taken_as_resolved": "26%"}, "refractive index": {"bar": "missed, with an error in a change of 4.1% among films, against a bar of 3.5% and 19% for predicting no change", "least_change_taken_as_resolved": "7%"}, "dielectric constant κ": {"bar": "missed, with an error in a change of 37% (45% among films), against a bar of 15% and 90% for predicting no change", "least_change_taken_as_resolved": "57%"}, "Tauc gap": {"bar": "missed, with an error in a change of 23%, against a bar of 9% and 39% for predicting no change", "least_change_taken_as_resolved": "26%"}, "mean bond length": {"bar": "missed, with an error in a change of 2.7% among films, against a bar of 2% and 22% for predicting no change", "least_change_taken_as_resolved": "4%"}, "mean coordination number": {"bar": "missed, with an error in a change of 13% (15% among films), against a bar of 10% and 69% for predicting no change", "least_change_taken_as_resolved": "17%"}}}, "density_g_per_cm3": {"mean": 7.403, "standard_error": 0.051, "cells": 6}, "youngs_modulus_gpa": {"mean": 152.127, "standard_error": 8.635, "cells": 6}, "refractive_index": {"mean": 1.96, "standard_error": 0.006, "cells": 4}, "static_dielectric_constant": {"mean": 14.985, "standard_error": 0.346, "cells": 4}, "tauc_gap_ev": {"mean": 5.685, "standard_error": 0.046, "cells": 4}, "mean_coordination": {"mean": 5.757, "standard_error": 0.049, "cells": 6}, "mean_bond_length_angstrom": {"mean": 2.03, "standard_error": 0.005, "cells": 6}, "formation_energy_ev_per_atom": {"mean": -3.563, "standard_error": 0.005, "cells": 6}, "reuss_lower_bound_on_youngs_modulus_gpa": 128.138, "neighbours": {"Al": {"O": {"number": 4.691, "median_distance_angstrom": 1.818}}, "Hf": {"O": {"number": 6.357, "median_distance_angstrom": 2.107}}, "O": {"Al": {"number": 0.974, "median_distance_angstrom": 1.818}, "Hf": {"number": 2.054, "median_distance_angstrom": 2.107}, "Y": {"number": 0.19, "median_distance_angstrom": 2.295}}, "Y": {"O": {"number": 6.727, "median_distance_angstrom": 2.295}}}, "spectrum": {"note": "Near and below the gap it includes the defect states that so fast a quench leaves.", "photon_energy_ev": [4.7, 5.2, 5.7, 6.2, 6.7, 7.2, 7.7, 8.2, 8.7], "epsilon_2": [0.0, 0.002, 0.03, 0.318, 1.1, 2.24, 3.328, 4.065, 4.411]}, "notes_on_the_results": {"remarks": ["HSE06's highest filled and lowest empty levels at Γ, which may be a defect's, lie 5.80, 5.46, 5.20, 5.56 eV apart in the cells. It puts the six levels on each side of the gap 1.13 eV further apart, on average, than r²SCAN does.", "Tauc's line is fitted to the cells' mean r²SCAN spectrum of independent electrons, raised by that much, where α is 30,000 to 200,000 cm⁻¹. α first reaches 10,000 cm⁻¹ at 5.85 eV and 100,000 cm⁻¹ at 6.55 eV.", "The cells' own indices are 1.965, 1.972, 1.956, 1.946, and those cells' mean density is 7.387 g/cm³."]}, "run_times": ["melt and quench on the learned potential PET-MAD-S 1.6 (with VASP's single points, to correct its pressure), 6 runs (98 to 103 atoms): 4,860 to 7,428 s each on 4 vCPUs (AMD EPYC, Intel Xeon).", "r²SCAN+rVV10 relaxation in VASP, 6 runs (98 to 103 atoms): 317 to 480 s each on 16 vCPUs (AMD EPYC, Intel Xeon).", "r²SCAN response to a field in VASP, 4 runs (98 to 103 atoms): 1,462 to 1,682 s each on 16 vCPUs (AMD EPYC).", "r²SCAN+rVV10 force constants in VASP, 4 runs (98 to 103 atoms): 432 to 1,629 s each on 16 vCPUs (AMD EPYC, Intel Xeon).", "r²SCAN+rVV10 elastic constants in VASP, 6 runs (98 to 103 atoms): 917 to 1,251 s each on 16 vCPUs (AMD EPYC, Intel Xeon).", "HSE06 levels in VASP, 4 runs (98 to 103 atoms): 212 to 367 s each on 16 vCPUs (AMD EPYC).", "r²SCAN optical spectrum in VASP, 4 runs (98 to 103 atoms): 689 to 774 s each on 16 vCPUs (AMD EPYC)."]}